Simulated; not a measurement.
{"formula": "BaCaO2", "space_group": "Pnma", "property": "point defect", "of": {"defect": "O vacancy", "site": ["O", "4c", 0.1561, 0.25, 0.752]}, "method": {"name": "r²SCAN supercell at one k-point, searched from several starting structures in PBEsol, corrected for its size, and set against HSE06's band edges", "program": "VASP 6.6.1, with our DFT code for the band edges and the permittivity, and pydefect 0.10.1 for the correction", "known_error": "Seven anion vacancies' levels were 0.6 eV from measured ones on average; formation energies were 0.5 eV off for Schottky and Frenkel pairs, nearly all in halides, and a like calculation of neutral oxygen vacancies was 0.8 eV off."}, "notes": ["The remaining notes are on the crystal's structure and ground state.", "The gap in r²SCAN is typically 20 to 30% too narrow, by our tests."], "caution": "Some of these results are doubtful; see the notes after them.", "values": {"host_band_gap_eV": 4.27, "stable_charges": [2, 1, 0], "further_charges_may_be_stable": true, "transition_levels": [{"charges": "+2/+1", "above_valence_band_eV": 2.34, "below_conduction_band_eV": 1.93}, {"charges": "+1/0", "above_valence_band_eV": 3.66, "below_conduction_band_eV": 0.61}], "formation_energy_with_fermi_level_at_valence_band_top_eV": {"+2": -4.84, "+1": -2.5, "0": 1.16}, "formation_energy_with_fermi_level_in_mid_gap_eV": -0.57, "growth_for_these_energies": {"favours_the_defect": "most", "chemical_potentials_from_elements_at_0_K_eV": {"O": -5.46}, "in_equilibrium_with": ["the phases into which the crystal would decompose, in its place", "solid BaO from the Materials Project", "solid Ba₂O from our own calculations"]}, "opposite_growth": {"chemical_potentials_from_elements_at_0_K_eV": {"O": -1.1}, "in_equilibrium_with": ["the phases into which the crystal would decompose, in its place", "O₂ gas at 1000 K and 1 bar"], "adds_to_formation_energy_eV": 4.36}, "unpaired_electrons": {"+2": 0, "+1": 1, "0": 0}, "capture_of_a_carrier": {"charge_before": 1, "captures": "hole", "zero_phonon_line_eV": 2.34, "relaxation_energy_eV": 0.79, "mean_phonon_energy_meV": 43, "huang_rhys_factor": 18.4, "classical_barrier_to_nonradiative_capture_eV": 0.77, "emission_peak_if_radiative_eV": 1.55, "emission_width_at_300_K_eV": 0.52}}, "structure": {"cell": {"a": 6.256, "b": 3.713, "c": 12.127}, "sites": [["Ba", "4c", 0.0896, 0.25, 0.1421], ["Ca", "4c", 0.413, 0.25, 0.8926], ["O", "4c", 0.1561, 0.25, 0.752], ["O", "4c", 0.2158, 0.25, 0.4817]], "relaxed_in": "r²SCAN", "starting_structure": "a calculated one from the Materials Project"}, "ground_state": {"method": "r²SCAN", "program": "our DFT code", "energy_above_hull_meV_per_atom": 59, "magnetic_order": "none"}, "notes_on_the_results": {"notes": ["Charges from +2 to 0 were calculated, in a supercell of 64 atoms whose images lie 9.7 Å apart. There, at one mean-value k-point, away from Γ, VASP relaxed seven defect structures with PBEsol, and then, with r²SCAN, the best at each charge that the defect held. A relaxation stops, often at its first step in the second functional, once it is predicted to gain under 4 meV more in the first or 8 meV in the second, and that gain is counted. One that runs out of steps may have up to 50 meV left. The size correction (after Kumagai and Oba) uses a static permittivity of 15.0 to 18.8 by axis. Of two sites it is on the one that is lowest at a charge of +2, by 0.79 eV in PBEsol. Its other charges were started only there, and on another site its levels may differ.", "Aligned by the mean electrostatic potential, HSE06's valence-band top lies 0.72 eV below r²SCAN's, and its conduction-band bottom 0.33 eV above r²SCAN's, whose gap is 3.22 eV with the supercell's settings. Unless it is said below, a deep level stays put while those edges move, so its depth changes by that edge's shift.", "At a charge of +2, its 2 nearest Ca (at first 2.33 Å away) move about 0.25 Å outwards, and its 4 nearest Ba (at first 2.73 to 2.78 Å away) move about 0.2 Å outwards. At a charge of +1, with one unpaired electron and 76% of the atoms' spin on four Ba and two Ca, its 2 nearest Ca (at first 2.33 Å away) move about 0.1 Å outwards, and its 4 nearest Ba (at first 2.73 to 2.78 Å away) move about 0.1 Å outwards. At a charge of 0, its 2 nearest Ca (at first 2.33 Å away) move about 0.1 Å outwards, and its 4 nearest Ba (at first 2.73 to 2.78 Å away) move about 0.1 Å outwards.", "These energies put the crystal 59 meV per atom above its competing phases of other formulas, so it is taken as level with them, which narrows the chemical potentials' range or fixes them.", "At a charge of +1 the defect can capture a hole from the valence-band top, which frees 2.34 eV. The atoms then move, by 2.4 amu^½ Å in mass-weighted distance, and give 0.79 eV to phonons, so the emission peaks at 1.55 eV. Of that relaxation, 0.37 eV is the correction for the cell's size, mostly for the ions' polarisation beyond it. The motion and its forces are only those within the cell. By the forces that set off that motion, the phonons' mean energy is 43 meV, and so the Huang–Rhys factor is 18. That makes the band 0.43 eV wide at half its height in the cold, and 0.52 eV at 300 K. The two states' parabolas cross 0.77 eV up, which is the classical barrier to capture without light. Any error in HSE06's gap passes into these energies. Stiff modes rule the phonons' mean energy, so the Huang–Rhys factor is a lower bound. The hole is taken from its band's edge, though by this method it first traps itself in this crystal, by 0.44 eV, which would lower the zero-phonon line by as much. In our tests in GaN, this method's emission peaks were 0.15 to 0.9 eV too low.", "No run was made at a negative charge, since the search stops where PBEsol shows no level of the defect's own for more electrons, so such a state isn't ruled out.", "O₂ is taken as no richer than at 1000 K and 1 bar, and all else is at 0 K. With the Fermi level less than 2.50 eV above the valence-band top its energy is below zero, so it would form until it had pushed the Fermi level back. No growth is in equilibrium with so unstable a crystal. Its own atoms' chemical potentials are on average 0.06 eV higher than those that are used, and one element's may be many times that, which would shift the formation energies, but not the levels.", "HSE06 often makes so wide a gap too narrow, by a few tenths of an eV or, in the widest, by over 2 eV, so levels may lie further from one edge or both than is given, and one just inside the true gap may be missed. The edges' error also passes into the formation energies of charged states, and of those with a shallow or localised carrier."]}, "run_times": {"this_property": ["Our DFT code, r²SCAN single point (16 atoms, 30 k-points): 11 s on 4 vCPUs (AMD EPYC).", "Our DFT code, HSE06 single point with band energies (16 atoms, 30 k-points, bands at 1 k-point): 40 s on 16 vCPUs (AMD EPYC).", "Our DFT code, r²SCAN single point with band energies (16 atoms, 64 k-points, bands at 4 k-points): 14 s on 4 vCPUs (AMD EPYC).", "Our DFT code, r²SCAN DFPT Γ-point phonons, permittivity and Born charges with their ground state (16 atoms, 30 k-points, further k-points of its own for the field's response): 34 s on 16 vCPUs (AMD EPYC).", "pydefect, finite-size charge corrections, 9 runs: 2 to 3 s each on 4 vCPUs (AMD EPYC), summing to 22 s.", "Its runs, timed or not, include those on the perfect crystal, and any on an element, but not those behind its hull of competing phases."]}}